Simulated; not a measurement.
{"formula": "Sc2SiSe", "space_group": "R-3m", "property": "relaxed structure and formation energy", "method": {"name": "r²SCAN", "program": "dft", "known_error": "On compounds other than oxides and halides in our tests, it missed measured formation enthalpies by 0.06 eV per atom and volumes by 1.6% on average. Its competing phases and elements may have used one too. Put on one zero, their energies agreed within 0.13 meV per atom in nine of ten, but about one magnetic run in fifty ended in another state."}, "notes": ["A learned potential took the relaxation's first steps, and DFT finished it. No distortion of lower symmetry was looked for, except any that an order of spins or orbitals brings, so the crystal may be unstable against one.", "The hull is built from a list of measured and predicted phases of these elements, in the same method. Most of those were relaxed by a learned potential and then loosely by DFT, which in a few left the potential's cell as it was.", "In our tests the cohesive energies of 22 transition metals missed by 0.4 eV per atom on average, and a compound carries its elements' errors in proportion.", "The states at the Fermi level are averaged over about 0.1 eV.", "The formation energy is relative to hcp Sc (ferromagnetic in r²SCAN, unlike the real metal; the moments lower that metal by about 40 meV per Sc atom), diamond Si and trigonal Se."], "structure": {"cell": {"a": 3.848, "c": 19.329}, "sites": [["Sc", "6c", 0, 0, 0.2547], ["Si", "3a", 0, 0, 0], ["Se", "3b", 0, 0, 0.5]], "relaxed_in": "r²SCAN", "before_relaxation": {"source": "a calculated one from the Alexandria database", "space_group": "R-3m", "cell": {"a": 3.843, "c": 19.324}, "sites": [["Sc", "6c", 0, 0, 0.2543], ["Si", "3a", 0, 0, 0], ["Se", "3b", 0, 0, 0.5]]}}, "values": {"formation_energy_eV_per_atom": -1.319, "energy_above_hull_meV_per_atom": 57, "cohesive_energy_eV_per_atom": 5.13, "band_gap_eV": 0.0, "states_at_fermi_level_per_eV_per_atom": 0.17, "unenhanced_sommerfeld_coefficient_mJ_per_K2_per_mol_of_atoms": 0.4, "density_g_per_cm3": 3.96, "volume_Å3_per_atom": 20.65, "magnetic_order": "none", "dimensions_of_bonding": 3, "is_polar": false, "nearest_neighbours_Å": {"Sc–Si": 2.69, "Sc–Se": 2.8}, "neighbours": {"Sc": "3 Si at 2.69 Å and 3 Se at 2.80 Å", "Si": "6 Sc at 2.69 Å [octahedron]", "Se": "6 Sc at 2.80 Å [SeSc₆ octahedron, angles 87 to 93°]"}, "shortest_distances_of_other_pairs_Å": {"Sc–Sc": 3.77, "Si–Si": 3.85}, "lowest_mixture_of_other_formulas": [{"formula": "Sc3SiSe2", "space_group": "C2/c", "share_of_atoms": 0.75, "formation_energy_eV_per_atom": -1.545, "structure_is_from": "Alexandria"}, {"formula": "ScSi", "space_group": "Cmcm", "share_of_atoms": 0.25, "formation_energy_eV_per_atom": -0.87, "structure_is_from": "the Materials Project"}], "energy_above_that_mixture_meV_per_atom": 57}, "notes_on_the_results": {"notes": ["Through its 3 Se, Sc shares edges with 3 Sc, and corners with 9 Sc (Sc–Se–Sc 87 to 180°). That count leaves out Si.", "Another structure of this formula, one from Alexandria in space group Cmcm, lies 53 meV per atom below the crystal. That structure has a formation energy of −1.372 eV per atom and 19.2 Å³ per atom, and is listed with 8 atoms in its primitive cell. On its own mesh of k-points, that structure's gap is zero in r²SCAN.", "No lower state came from starting with parallel spins.", "Its electrons could fill whole bands, but these overlap the next by at least 1.12 eV."]}, "run_times": {"relaxation_and_ground_state": ["The learned potential PET-MAD, first guess at the structure, which DFT may not use (4 atoms): 17 s on 4 vCPUs (AMD EPYC).", "r²SCAN single point, 4 runs (4 atoms): from 6 s (400 k-points, light settings) to 9 s (400 k-points, spin-polarised, light settings) on 4 vCPUs (AMD EPYC), summing to 33 s.", "r²SCAN relaxation (4 atoms, 500 k-points, 5 steps): 9 s on 4 vCPUs (AMD EPYC).", "r²SCAN relaxation (4 atoms, 2,916 k-points, 4 steps): 12 s on 16 vCPUs (AMD EPYC).", "r²SCAN single point with band energies (4 atoms, 500 k-points, bands at 300 k-points): 15 s on 4 vCPUs (AMD EPYC).", "Together these used 8.1 vCPU-minutes."]}}